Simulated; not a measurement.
{"formula": "Pd3Sn", "space_group": "Pm-3m", "property": "relaxed structure and ground state", "method": {"name": "PBE", "program": "VASP 6.6.1", "in_general": "The crystal is relaxed with density functional theory in VASP, a plane-wave PAW code, using PBE, a GGA functional, with spin. DFT starts from a learned potential's guess (PET-MAD or PET-OMat) where that lies near the starting structure, and from the starting structure too where the guess goes far. A few collinear magnetic orders are tried wherever a moment survives, and the relaxation keeps the starting symmetry unless such an order lowers it. All this is at 0 K, for perfectly ordered crystals, without zero-point energy, spin–orbit coupling, a Hubbard U or long-range dispersion forces. VASP gives the energies, forces and stresses, and our own optimiser moves the atoms and the cell, with the stress corrected for the finite cutoff."}, "values": {"volume_Å3_per_atom": 16.47, "density_g_per_cm3": 11.04, "formation_energy_eV_per_atom": -0.504, "band_gap_eV": 0.0, "magnetic_order": "none"}, "structure": {"cell": {"a": 4.039}, "sites": [["Pd", "3c", 0, 0.5, 0.5], ["Sn", "1a", 0, 0, 0]], "relaxed_in": "PBE", "starting_structure": "a measured one from the Crystallography Open Database", "before_relaxation": {"space_group": "Pm-3m", "cell": {"a": 3.967}, "sites": [["Pd", "3c", 0, 0.5, 0.5], ["Sn", "1a", 0, 0, 0]]}}, "measured": ["Measured at an unlisted temperature: a = 3.967 Å (Shelton et al., The Canadian Mineralogist 19, 599, 1981; COD 9004160). The relaxed volume is 5.5% larger."], "notes_on_the_results": {"notes": ["Relaxed Pd₃Sn: space group Pm-3m, 4 atoms in the primitive cell, 16.47 Å³ per atom, 11.04 g/cm³", "Neighbours: Pd has 8 Pd at 2.86 Å and 4 Sn at 2.86 Å [cuboctahedron]. Sn has 12 Pd at 2.86 Å [cuboctahedron].", "Formation energy: −0.504 eV per atom, from fcc Pd (space group Fm-3m, ferromagnetic in PBE, unlike the real metal) and grey Sn (space group Fd-3m).", "Magnetism: no moments. No lower state came from starting with parallel spins.", "Band gap (PBE): none, as the valence and conduction bands overlap, by at least 0.53 eV. The density of states at the Fermi level, averaged over about 0.1 eV, is 0.23 per eV per atom."]}, "run_times": {"this_calculation": ["VASP, PBE single point, 3 runs (4 atoms, light settings): from 10 s (500 k-points) to 32 s (500 k-points, spin-polarised) on 16 vCPUs (AMD EPYC), summing to 54 s.", "The learned potential PET-OMat, finite-difference Hessian to precondition DFT's relaxation, 2 runs (4 atoms): 7 to 8 s each on 4 vCPUs (AMD EPYC).", "VASP, PBE relaxation, 2 runs (4 atoms, 2 steps): 29 s (13×13×13 k-mesh) and 30 s (500 k-points) on 16 vCPUs (AMD EPYC).", "VASP, PBE single point with band energies (4 atoms, 686 k-points, bands at 339 k-points): 45 s on 16 vCPUs (AMD EPYC).", "Together these used 43 vCPU-minutes."]}}